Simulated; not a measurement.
{"formula": "Sc6Rh7Ga16", "space_group": "Fm-3m", "property": "Bader charges", "method": {"name": "r²SCAN, with Bader's analysis of the density", "program": "our DFT code", "known_error": "In our tests on over 100 crystals, our DFT code's and VASP's mean charges of an element differed by 0.01 e in the median, and by about 0.3 e at most, in perchlorates, where our DFT code's match a calculation with all the electrons."}, "notes": ["Sites are numbered by element in the order of the structure's list, and are given only where an element's atoms differ by 0.05 e or more.", "A Bader charge is not an oxidation state: in a salt it's usually smaller, and in an alloy it also counts how the atoms share the space.", "Our own script averages the atoms' charges, and gives any maximum of the density on a bond between two like atoms of a non-metal or metalloid to those atoms.", "Electrons between the atoms, as in an electride, count as an atom's unless the density has a maximum there."], "structure": {"cell": {"a": 12.322}, "sites": [["Sc", "24e", 0.2846, 0, 0], ["Rh", "4a", 0, 0, 0], ["Rh", "24d", 0, 0.25, 0.25], ["Ga", "32f", 0.1236, 0.1236, 0.1236], ["Ga", "32f", 0.3429, 0.3429, 0.3429]], "relaxed_in": "r²SCAN", "starting_structure": "a calculated one from the Materials Project"}, "values": {"mean_charges_e": {"Sc": 1.5, "Rh": -1.21, "Ga": -0.03}, "charges_of_unlike_sites_e": {"Rh1": -1.05, "Rh2": -1.24, "Ga1": 0.12, "Ga2": -0.19}, "mean_basin_volumes_Å3": {"Sc": 12.2, "Rh": 19.8, "Ga": 16.0}}, "ground_state": {"method": "r²SCAN", "program": "our DFT code", "energy_above_hull_meV_per_atom": 57, "magnetic_order": "none"}, "run_times": {"this_property": ["Our DFT code, r²SCAN single point with Bader charges (29 atoms, 6×6×6 k-mesh): 26 s on 16 vCPUs (AMD EPYC)."]}}